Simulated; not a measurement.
{"formula": "CrNb3Te6", "space_group": "P6_322", "property": "relaxed structure and formation energy", "method": {"name": "r²SCAN+rVV10", "program": "dft"}, "notes": ["A learned potential took the relaxation's first steps, and DFT finished it. No distortion of lower symmetry was looked for, except any that an order of spins or orbitals brings, so the crystal may be unstable against one.", "The values with spin–orbit coupling rest on a further run, with no atom moved and the spins started along c. All the others leave it out.", "The hull is built from a list of measured and predicted phases of these elements, in the same method. Most of those were relaxed by a learned potential and then loosely by DFT, which in a few left the potential's cell as it was.", "In our tests the cohesive energies of 22 transition metals missed by 0.4 eV per atom on average, and a compound carries its elements' errors in proportion.", "The states at the Fermi level are averaged over about 0.1 eV.", "A label such as Nb1 counts that element's sites, in the structure's order.", "The formation energy is relative to antiferromagnetic bcc Cr, bcc Nb and trigonal Te.", "Our list of phases has no other structure of this formula, so none was compared.", "r²SCAN+rVV10 can give a metal moments that are too large, or that the real one lacks, and can choose the wrong order."], "values": {"formation_energy_eV_per_atom": -0.531, "energy_above_hull_meV_per_atom": 13, "cohesive_energy_eV_per_atom": 4.44, "band_gap_eV": 0.0, "states_at_fermi_level_per_eV_per_atom": 0.37, "unenhanced_sommerfeld_coefficient_mJ_per_K2_per_mol_of_atoms": 0.86, "density_g_per_cm3": 7.35, "volume_Å3_per_atom": 24.76, "magnetic_order": "ferromagnetic", "kind_of_order_is_decided_in_this_method": true, "net_moment_μB_per_formula_unit": 3.09, "formation_energy_with_spin_orbit_eV_per_atom": -0.524, "band_gap_with_spin_orbit_eV": 0.0, "states_at_fermi_level_with_spin_orbit_per_eV_per_atom": 0.37, "dimensions_of_bonding": 3, "is_polar": false, "nearest_neighbours_Å": {"Cr–Te": 2.74, "Nb–Te": 2.79}, "neighbours": {"Cr": "6 Te at 2.74 Å [CrTe₆ octahedron]", "Nb1": "6 Te at 2.79 Å [NbTe₆ trigonal prism]", "Nb2": "6 Te (3 at 2.80 and 3 at 2.82 Å) [NbTe₆ trigonal prism]", "Te": "1 Cr at 2.74 Å and 3 Nb (1 at 2.79, 1 at 2.80 and 1 at 2.82 Å)"}, "shortest_distances_of_other_pairs_Å": {"Cr–Nb": 3.39, "Nb–Nb": 3.74}, "lowest_mixture_of_other_formulas": [{"formula": "CrNb4Te8", "space_group": "P6_3/mmc", "share_of_atoms": 0.65, "formation_energy_eV_per_atom": -0.554, "structure_is_by_analogy": true}, {"formula": "Nb3Te4", "space_group": "P6_3/m", "share_of_atoms": 0.233, "formation_energy_eV_per_atom": -0.561, "structure_is_from": "the Materials Project"}, {"formula": "Cr3Te4", "space_group": "C2/m", "share_of_atoms": 0.117, "formation_energy_eV_per_atom": -0.456, "structure_is_from": "the Materials Project"}], "energy_above_that_mixture_meV_per_atom": 13}, "structure": {"cell": {"a": 6.472, "c": 13.652}, "sites": [["Cr", "2c", "1/3", "2/3", 0.25], ["Nb", "2a", 0, 0, 0], ["Nb", "4f", "1/3", "2/3", 0.0016], ["Te", "12i", 0.0074, 0.3342, 0.869]], "relaxed_in": "r²SCAN+rVV10", "before_relaxation": {"source": "a guess, made by putting other elements into another crystal's structure, and relaxing or resizing it with learned potentials", "space_group": "P6_322", "cell": {"a": 6.47, "c": 13.875}, "sites": [["Cr", "2c", "1/3", "2/3", 0.25], ["Nb", "2a", 0, 0, 0], ["Nb", "4f", "1/3", "2/3", 0.0012], ["Te", "12i", 0.0074, 0.3342, 0.87]]}}, "notes_on_the_results": {"notes": ["Through its 6 Te, Cr shares faces with 2 Nb, and corners with 12 Nb. Through its 6 Te, Nb1 shares edges with 6 Nb, and corners with 6 Cr. Through its 6 Te, Nb2 shares a face with 1 Cr, edges with 6 Nb, and corners with 3 Cr.", "The relaxed crystal is itself among the listed phases, one built by analogy with a form of CrNb₃S₆."], "on_the_method": {"known_error": "On compounds with a large volume per atom in our tests, it missed measured formation enthalpies by 0.06 eV per atom and volumes by 1.7% on average. Its competing phases and elements may have used any of our builds. Put on one zero, their energies agreed within 0.13 meV per atom in nine of ten, but about one magnetic run in fifty ended in another state."}}, "run_times": {"relaxation_and_ground_state": ["The learned potential PET-OMat, first guess at the structure, which DFT may not use (20 atoms): 10 s on 4 vCPUs (AMD EPYC).", "r²SCAN+rVV10 single point (20 atoms, 32 k-points, spin-polarised): 22 s on 4 vCPUs (AMD EPYC).", "r²SCAN+rVV10 single point, 13 runs (spin-polarised): from 11 s (20 atoms, 75 k-points, light settings) to 1.9 min (40 atoms, 72 k-points, light settings) on 16 vCPUs, summing to 9.1 min.", "r²SCAN+rVV10 relaxation, 2 runs (20 atoms, 108 k-points, spin-polarised): 50 s (6 steps) and 91 s (7 steps) on 16 vCPUs (Intel Xeon).", "r²SCAN+rVV10 single point with band energies, 2 runs (20 atoms, 256 k-points, spin-polarised): 61 s (bands at 8 k-points) and 84 s (bands at 60 k-points) on 16 vCPUs.", "r²SCAN+rVV10 single point with density of states (20 atoms, 75 k-points, 600-point k-mesh for the density of states, spin-polarised): 70 s on 16 vCPUs (Intel Xeon).", "r²SCAN+rVV10+SOC single point with density of states (20 atoms, 75 k-points, 600-point k-mesh for the density of states): 2.9 min on 16 vCPUs (Intel Xeon).", "Together these used 4.8 vCPU-hours."]}}